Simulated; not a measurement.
{"formula": "Ta2MnCo9", "space_group": "P4/mmm", "property": "magnetic moments under pressure", "method": {"name": "r²SCAN, from cells of slightly less and more volume with the shape and atoms relaxed, at 0 K", "program": "dft", "known_error": "In our tests of r²SCAN on three strongly magnetic metals, the net moment's fall with pressure was within 12% of the measured one in two of them, but three times too small in YFe₂, and in 29 crystals whose d ln m/d ln V was 1 or more, another meta-GGA found no magnetic order in half, and typically differed by a factor of two in the rest."}, "notes": ["The values leave out spin–orbit coupling.", "The remaining notes are on the crystal's structure and ground state.", "r²SCAN puts the magnetic metals Cr, Fe and Co too low in energy beside many of their compounds, so one that has been made can seem unstable, most of all where that element is among its competing phases.", "r²SCAN can give a metal moments that are too large, or that the real one lacks, and can choose the wrong order."], "structure": {"cell": {"a": 3.593, "c": 11.035}, "sites": [["Ta", "2g", 0, 0, 0.3372], ["Mn", "1a", 0, 0, 0], ["Co", "1c", 0.5, 0.5, 0], ["Co", "2e", 0, 0.5, 0.5], ["Co", "2h", 0.5, 0.5, 0.3351], ["Co", "4i", 0, 0.5, 0.1632]], "relaxed_in": "r²SCAN", "starting_structure": "a calculated one from the Alexandria database"}, "values": {"log_moment_slope_with_log_volume": 0.85, "hydrostatic_bulk_modulus_GPa": 192}, "ground_state": {"method": "r²SCAN", "program": "dft", "energy_above_hull_meV_per_atom": 110, "magnetic_order": "ferromagnetic"}, "notes_on_the_results": {"notes": ["With 2% less and more volume (steps of 0.02 in ln V), and the shape and atoms relaxed, in the same magnetic order, the pressure changes by +3.97 and −3.72 GPa, which is a bulk modulus of 192 GPa. Each 1% of volume changes a by 0.21% and c by 0.58%.", "The integral of the spin density's size, which is 1.41 μB per atom, changes by −1.95% when squeezed and by +1.43% when stretched, so d ln m/d ln V is 0.85. The net moment changes by −0.264 and +0.163 μB per formula unit."]}, "run_times": {"this_property": ["r²SCAN relaxation in a fixed cell, 7 runs (12 atoms, 588 k-points, spin-polarised): from 26 s (3 steps) to 64 s (4 steps) on 16 vCPUs (Intel Xeon), summing to 5.4 min."]}}